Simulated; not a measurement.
{"material": "amorphous In₂₀As₈Te₇₂", "family": "infrared chalcogenide glasses", "design": {"base": "Te", "second": "As", "second_percent": 8, "third": "In", "third_percent": 20, "fourth": null, "fourth_percent": 0}, "nominal_atomic_percent": {"As": 8.0, "In": 20.0, "Te": 72.0}, "method": "One cell of this glass, which learned potentials quenched from the melt and DFT then relaxed. One cell's values scatter about the glass's. The melts were cooled under a load, which was chosen to bring six trial glasses near their measured densities. So fast a quench leaves more disorder than a real glass has, and the composition may really crystallise or unmix. VASP then calculated the cells in r²SCAN+rVV10 at one k-point, without spin. A learned potential proposes how the ions follow a strain or a field, and directions in which it slides are pinned. That can leave one cell's modulus a fifth too high. The moduli are Voigt's averages, an upper bound. Neighbours are counted within 0.4 Å of the sum of their covalent radii but not across four-membered rings, and their means are over the atoms. The mean bond length averages each kind of bond's median. The formation energy is from the elements' crystals and molecules, with no correction. The electrons' responses are plain r²SCAN's. The spectrum is of independent electrons on a finer mesh, with the empty bands raised by HSE06's shift. Tauc's line is fitted where α is 100,000 to 400,000 per cm. The index is at 1550 nm, from that spectrum alone. The index leaves out the defects' absorption, below the Tauc gap or under 0.25 eV in r²SCAN. A nearly gapless cell's index can be a fifth from the others'.", "check_against_measurements": {"summary": "Against measurements on chalcogenide films and glasses, this method's mean error, and its root-mean-square error in a change, were: density 3% low and 4% (32 cases, and 1 with no value); Young's modulus 14% low and 20% (32 cases); index 7% high and 11% (18 cases); dielectric constant κ 4% high and 24% (8 cases, and 2 with no value); Tauc gap 22% low and 29% (27 cases). Over amorphous materials of all sorts, they were 1% high and 2% for 50 bond lengths, and 1% high and 13% for 53 coordination numbers. Between like materials the Tauc gap did no better than predicting no change. There were too few cases to judge dielectric constant κ. No formation energy or thermal conductivity was compared.", "properties": {"density": {"bar": "met", "least_change_taken_as_resolved": "10%"}, "Young's modulus": {"bar": "missed, with an error in a change of 20%, against a bar of 13% and 44% for predicting no change", "least_change_taken_as_resolved": "22%"}, "refractive index": {"bar": "missed, with an error in a change of 11%, against a bar of 3.5% and 22% for predicting no change", "least_change_taken_as_resolved": "13%"}, "mean bond length": {"bar": "missed, with an error in a change of 2.7% among films, against a bar of 2% and 22% for predicting no change", "least_change_taken_as_resolved": "4%"}, "mean coordination number": {"bar": "missed, with an error in a change of 13% (15% among films), against a bar of 10% and 69% for predicting no change", "least_change_taken_as_resolved": "17%"}}, "failed": {"Tauc gap, between like materials": "an error in a change of 29%, against a bar of 9% and 24% for predicting no change"}}, "atoms_in_the_cell": {"As": 8, "In": 20, "Te": 72}, "density_g_per_cm3": 5.787, "youngs_modulus_gpa": 22.971, "mean_coordination": 2.84, "mean_bond_length_angstrom": 2.823, "formation_energy_ev_per_atom": -0.106, "bulk_modulus_gpa": 19.551, "shear_modulus_gpa": 8.807, "failures": [], "structure_from_the_learned_potential": {"cubic_cell_side_angstrom": 14.909, "positions_angstrom": {"As": [[7.774, 0.498, 1.069], [13.833, 1.161, 7.948], [3.653, 2.946, 4.784], [4.791, 4.965, 3.78], [11.615, 2.249, 8.589], [12.021, 9.615, 3.695], [14.786, 9.833, 10.476], [5.446, 3.469, 8.316]], "In": [[0.988, 14.849, 0.195], [9.131, 8.203, 0.558], [9.594, 7.473, 5.02], [5.031, 1.946, 13.838], [0.472, 6.576, 8.138], [13.756, 12.925, 12.53], [5.327, 6.25, 0.086], [8.934, 2.19, 12.397], [8.411, 14.027, 7.863], [6.277, 11.139, 9.022], [9.084, 4.983, 8.069], [14.024, 5.176, 12.408], [12.169, 14.549, 5.035], [0.859, 0.626, 4.473], [2.58, 4.077, 10.743], [7.433, 11.267, 13.35], [4.792, 13.619, 5.928], [9.394, 4.281, 1.31], [3.614, 11.219, 3.428], [0.311, 12.361, 6.571]], "Te": [[13.512, 2.133, 5.412], [12.857, 13.605, 7.636], [2.075, 13.748, 10.721], [8.601, 0.845, 3.613], [1.491, 1.875, 2.116], [0.276, 9.511, 5.875], [9.749, 12.822, 13.935], [4.233, 8.841, 14.79], [10.965, 6.144, 14.731], [8.659, 10.868, 10.487], [2.117, 14.669, 6.801], [4.162, 13.906, 3.078], [14.331, 4.179, 1.603], [5.783, 6.858, 6.868], [5.737, 2.026, 6.052], [14.557, 13.062, 3.835], [12.652, 11.533, 1.832], [4.544, 10.004, 10.863], [1.602, 11.509, 9.055], [5.915, 2.275, 1.558], [9.822, 9.178, 7.265], [5.715, 9.734, 2.206], [11.342, 11.081, 5.737], [4.249, 6.391, 10.311], [1.914, 5.044, 13.369], [2.918, 7.931, 8.4], [7.783, 5.366, 5.525], [13.405, 7.943, 12.54], [12.591, 11.24, 10.685], [8.644, 4.969, 12.39], [7.729, 12.702, 5.391], [10.584, 13.862, 2.861], [5.06, 12.272, 12.317], [2.504, 7.627, 12.408], [12.986, 6.854, 1.613], [3.772, 7.221, 4.566], [7.537, 8.489, 13.235], [8.139, 7.399, 9.249], [0.503, 5.382, 5.596], [3.994, 10.777, 6.211], [1.111, 9.96, 3.096], [7.427, 6.196, 1.914], [11.929, 5.89, 4.606], [9.963, 1.783, 0.165], [4.055, 1.906, 9.898], [3.419, 4.755, 1.577], [5.69, 4.589, 12.785], [6.931, 0.29, 12.58], [11.36, 1.306, 11.101], [7.172, 11.907, 1.247], [14.567, 0.216, 10.906], [10.503, 7.886, 10.788], [2.254, 3.665, 6.884], [11.785, 5.214, 7.351], [2.386, 1.416, 13.063], [11.19, 10.517, 14.495], [9.999, 1.159, 6.736], [0.402, 8.918, 14.309], [1.37, 11.441, 12.993], [13.179, 14.271, 14.844], [9.436, 9.529, 3.064], [1.828, 7.289, 2.379], [9.741, 13.395, 10.241], [2.576, 12.569, 0.428], [14.843, 4.283, 9.768], [6.842, 10.147, 6.341], [5.688, 13.885, 8.709], [7.793, 2.777, 9.24], [13.254, 3.145, 14.197], [13.574, 8.697, 8.414], [11.22, 5.209, 10.934], [10.231, 3.456, 3.858]]}}, "structure_relaxed_by_dft": {"cubic_cell_side_angstrom": 15.135, "positions_angstrom": {"As": [[7.878, 0.649, 1.144], [13.892, 1.177, 8.059], [3.694, 3.066, 4.796], [4.857, 5.059, 3.79], [11.664, 2.241, 8.745], [12.29, 9.727, 3.576], [15.045, 9.97, 10.566], [5.427, 3.657, 8.491]], "In": [[0.977, 15.065, 0.141], [9.26, 8.388, 0.503], [9.741, 7.618, 5.13], [5.155, 1.91, 13.919], [0.53, 6.667, 8.194], [13.974, 13.077, 12.672], [5.522, 5.908, 0.175], [9.186, 2.199, 12.64], [8.678, 14.021, 7.868], [6.326, 11.41, 9.146], [9.118, 5.179, 8.145], [14.237, 5.277, 12.532], [12.117, 14.684, 5.301], [0.675, 0.55, 4.479], [2.579, 4.143, 10.941], [7.534, 11.606, 13.43], [4.507, 13.856, 6.188], [9.669, 4.405, 1.397], [3.923, 11.477, 3.583], [0.208, 12.455, 6.647]], "Te": [[13.582, 2.044, 5.503], [13.042, 13.795, 7.907], [2.108, 13.867, 10.907], [8.665, 1.045, 3.689], [1.517, 1.794, 2.155], [0.509, 9.622, 5.88], [9.934, 13.045, 14.071], [4.699, 8.747, 15.091], [11.169, 6.263, 14.953], [8.721, 11.066, 10.65], [1.91, 14.877, 6.888], [4.555, 14.174, 3.4], [14.513, 4.154, 1.466], [5.717, 6.967, 7.034], [5.699, 2.211, 6.255], [14.45, 13.246, 3.928], [12.726, 11.743, 1.774], [4.618, 10.225, 11.014], [1.542, 11.685, 9.178], [5.937, 2.35, 1.464], [10.056, 9.38, 7.336], [6.007, 9.881, 2.341], [11.815, 11.114, 5.768], [4.249, 6.511, 10.574], [1.9, 5.094, 13.588], [2.978, 8.023, 8.591], [7.815, 5.601, 5.622], [13.588, 8.037, 12.68], [12.805, 11.318, 10.853], [8.887, 5.016, 12.575], [8.26, 12.641, 5.422], [10.53, 14.142, 3.049], [5.017, 12.445, 12.544], [2.544, 7.682, 12.725], [13.299, 6.888, 1.564], [4.033, 7.411, 4.676], [7.29, 8.71, 13.532], [8.311, 7.625, 9.409], [0.422, 5.439, 5.659], [4.153, 10.972, 6.38], [1.317, 10.372, 3.174], [7.631, 6.304, 1.926], [12.076, 6.035, 4.798], [10.101, 1.853, 0.225], [4.076, 1.998, 10.046], [3.358, 4.923, 1.642], [5.818, 4.569, 12.907], [7.145, 0.303, 12.717], [11.617, 1.385, 11.299], [7.413, 11.978, 1.217], [14.84, 0.108, 11.023], [10.688, 7.991, 10.967], [2.231, 3.711, 6.863], [11.872, 5.259, 7.495], [2.461, 1.321, 13.225], [11.268, 10.653, 14.629], [10.007, 1.169, 6.873], [0.214, 8.862, 14.708], [1.281, 11.381, 13.336], [13.377, 14.459, 14.992], [9.679, 9.618, 3.109], [2.283, 7.859, 2.122], [9.862, 13.571, 10.378], [2.325, 12.589, 0.453], [15.113, 4.402, 9.872], [7.115, 10.358, 6.514], [5.896, 14.181, 8.686], [7.797, 3.021, 9.398], [13.381, 3.203, 14.273], [13.927, 8.862, 8.442], [11.349, 5.288, 11.083], [10.37, 3.543, 3.975]]}}, "run_times": ["melt and quench on a learned NEP in LAMMPS, and an anneal on PET-MAD-S 1.6, 6 runs (100 atoms): 809 to 881 s each on 4 vCPUs (AMD EPYC).", "r²SCAN+rVV10 relaxation in VASP, 6 runs (100 atoms): 652 to 1,011 s each on 16 vCPUs (AMD EPYC).", "r²SCAN response to a field in VASP, with no result, 2 runs: 69 to 5,965 s each on 16 vCPUs (AMD EPYC).", "r²SCAN+rVV10 elastic constants in VASP, 6 runs (100 atoms): 813 to 1,135 s each on 16 vCPUs (AMD EPYC, Intel Xeon).", "HSE06 levels in VASP, 4 runs (100 atoms): 190 to 252 s each on 16 vCPUs (AMD EPYC, Intel Xeon).", "r²SCAN optical spectrum in VASP, 4 runs (100 atoms): 501 to 731 s each on 16 vCPUs (AMD EPYC, Intel Xeon).", "r²SCAN response to a field in VASP, 2 runs (100 atoms): 1,315 to 3,164 s each on 16 vCPUs (Intel Xeon).", "r²SCAN+rVV10 force constants in VASP, 2 runs (100 atoms): 789 to 974 s each on 16 vCPUs (Intel Xeon)."]}